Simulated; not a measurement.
{"title": "PH₃(g) + H* → PH₂* + H₂(g), at a surface Si atom on H-covered Si(001)-2×1", "sort": "exchange with a surface group", "process": "epitaxy on Si from the vapour, or its doping, pretreatment or contamination", "equation": "PH₃(g) + H* → PH₂* + H₂(g)", "surface": "H-covered Si(001)-2×1: rows of dimers, eight to a cell. Each dangling bond bears H. The site is a surface Si atom. In the equation, * marks a group on the surface.", "molecules": ["phosphine"], "series": [{"series": "exchange with a surface group, as the reaction changes (crystal: Si; face: (001)-2×1; cover of the other sites: H; at a surface Si atom)", "what_changes": "the reaction", "here": "PH₃(g) + H* → PH₂* + H₂(g)"}, {"series": "exchange with a surface group, as the crystal changes (reaction: PH₃(g) + H* → PH₂* + H₂(g); face: (001)-2×1; cover of the other sites: H)", "what_changes": "the crystal", "here": "Si, at a surface Si atom"}, {"series": "exchange with a surface group, as the crystal changes (reaction: PH₃(g) + H* → PH₂* + H₂(g); face: (001)-2×1; cover of the other sites: H; strain: that of growth on Si; at a surface Si atom)", "what_changes": "the crystal", "here": "Si"}, {"series": "exchange with a surface group, as the face changes (reaction: PH₃(g) + H* → PH₂* + H₂(g); crystal: Si; cover of the other sites: H)", "what_changes": "the face", "here": "(001)-2×1, at a surface Si atom"}, {"series": "exchange with a surface group, as the site's atoms change (reaction: PH₃(g) + H* → PH₂* + H₂(g); crystal: Si; face: (001)-2×1; cover of the other sites: H)", "what_changes": "the site's atoms", "here": "at a surface Si atom"}, {"series": "exchange with a surface group, as the strain changes (reaction: PH₃(g) + H* → PH₂* + H₂(g); crystal: Si; face: (001)-2×1; cover of the other sites: H; at a surface Si atom)", "what_changes": "the strain", "here": "none"}, {"series": "exchange with a surface group, as a guest atom changes (reaction: PH₃(g) + H* → PH₂* + H₂(g); crystal: Si; face: (001)-2×1; cover of the other sites: H; at a surface Si atom)", "what_changes": "a guest atom", "here": "none"}], "method": {"slab": "The slab has 7 atomic layers, and was built at the bulk's r²SCAN+rVV10 lattice constants. Its lowest two layers are held, as is the underside's ending of H. The top's reconstruction and cover were chosen, and weren't tested against others. For this record DFT relaxed all but the 64 held atoms of the slab's 160 (Si₁₁₂H₄₈), in a periodic cell of 15.37 by 15.37 Å at 90° (2.36 nm²) that is 27.5 Å high.", "dft": "Plane-wave PAW DFT in our DFT code, with a cutoff of 510 eV (around which the plane waves fade out), the single k-point (0.25, 0.25), Gaussian smearing of 0.02 eV and a dipole correction. Each gas is one molecule in a box, at the same cutoff. Structures were converged on r²SCAN+rVV10's own forces, to 0.03 eV/Å unless a doubt says otherwise, by our optimiser, in which a learned potential only chooses the next point. Each energy is then a single point with a search for lower electronic states, magnetic ones included. The values in HSE06-D3(BJ), rev-vdW-DF2, RPBE and ωB97M-V are such single points on r²SCAN+rVV10's structures, and not those methods' own minima or saddles. RPBE has no dispersion term, so can put a state that dispersion binds, as it does a large adsorbed molecule, far too high. The values on a finer k-mesh are single points on the same structures. VASP 6.6.1 repeated r²SCAN+rVV10's single points, with its own PAW datasets and a cutoff of 600 eV.", "search": "Paths were searched with the potential PET-MAD (PET-MAD-S 1.6, learned from r²SCAN without spin), with D3(BJ) added. From 1 choice of reacting atoms it relaxed 161 poses with the bonds half made, tried to climb from 28 of them to saddles, and drove the bonds from 10 other starts, and found 30 paths, repeats included. 4 of the lowest paths were then tried in DFT. The record gives one that runs downhill from the gas if there is one, and otherwise the lowest, preferring those without side reactions. Each saddle has a negative curvature in DFT, and was followed down on both sides. A lower path, or another reaction altogether, may exist. Any barrier between the gas and the path's start wasn't searched for in DFT.", "clusters": "A value “on a cluster” is the slab's in ωB97M-V, plus the named method's less ωB97M-V's on H13PSi4, which is cut from each structure around the reacting atoms, with H on its 8 cut bonds. A gas is its own cluster. Those runs are our DFT code's, all-electron and scalar-relativistic, with the functionals in x2c-TZVPPall with added diffuse functions, and with no counterpoise correction. CCSD(T) is on restricted Hartree–Fock orbitals, with a frozen core and frozen natural orbitals, in x2c-TZVPPall, and MP2 adds the step to x2c-QZVPPall with diffuse functions, without extrapolating. Whatever the cluster leaves out, such as most of a molecule's binding by dispersion, stays the hybrid's. As a test of the cut, the change from r²SCAN+rVV10 to ωB97M-V in the barrier differs by 0.05 eV between cluster and slab, or 3% of that value.", "zero_point_terms": "They are harmonic, from the vibrations of 10 atoms at and around the reacting bonds, with all the others held. Each is for r²SCAN+rVV10's own states, and needn't suit a method whose value is between others.", "warnings": "The optimiser's points go through the program's interface for dynamics, which can warn of a trajectory's energy whenever the search jumps to an unrelated structure. A real change of electronic state at a given structure shows against its single point, and is then listed as a doubt."}, "known_errors": ["This sort of step hasn't been checked against measurements. Where 17 of our saddles' energies from the gas were set against experiments, mostly for small molecules on silicon and metals, r²SCAN+rVV10 was off by 0.38 eV on average (70% of their mean size), and too low in 16. On the same structures the error was 0.30 eV (55%) in rev-vdW-DF2, 0.28 eV (51%) in RPBE.", "In 94 random steps of this kind, a second search with two to four times the tries found a path more than 0.1 eV lower, or one with no barrier, in 6, where barriers averaged 1.0 eV. Six slower ones hadn't ended, and neither search can find a mechanism that wasn't among its routes.", "On our structures, mostly of non-metals, VASP's single points repeated 133 of r²SCAN+rVV10's barriers to 0.008 eV on average (1% of their mean size), and 159 reaction energies to 0.012 eV (1%). A finer k-mesh moved such values by under 0.01 eV on average (under 1%), and by 0.17 eV at most.", "Energies are electronic ones, extrapolated to no smearing, with no zero-point, thermal or entropy terms and no spin–orbit coupling. They hold for this slab and coverage, and the slab's size wasn't varied for this case."], "reacting_bonds": {"site_and_mechanism": "the two bonds swap partners", "bonds_to_form": ["P161–Si11", "H162–H159"], "bonds_to_break": ["P161–H162", "Si11–H159"]}, "outcome": "One saddle was found on the path.", "values": [{"quantity": "barrier", "definition": "The energy of the saddle less that of the path's start.", "eV": {"r²SCAN+rVV10": 2.12, "CCSD(T) on a cluster": 2.57, "HSE06-D3(BJ)": 2.17, "rev-vdW-DF2": 2.04, "RPBE": 2.09, "ωB97M-V": 2.6, "r²SCAN+rVV10 on a finer k-mesh": 2.12, "r²SCAN+rVV10 in VASP": 2.13}, "agreement": "The slab's 4 methods with dispersion span 0.56 eV, or 26% of r²SCAN+rVV10's value.", "zero_point_term_to_add_eV": {"r²SCAN+rVV10": -0.1}}, {"quantity": "saddle's energy from the gas", "definition": "The energy of the saddle less that of the reactants apart. It's negative where the saddle lies below the gas's level.", "eV": {"r²SCAN+rVV10": 1.92, "CCSD(T) on a cluster": 2.29, "HSE06-D3(BJ)": 1.86, "rev-vdW-DF2": 1.84, "RPBE": 2.3, "ωB97M-V": 2.31, "r²SCAN+rVV10 on a finer k-mesh": 1.92, "r²SCAN+rVV10 in VASP": 1.92}, "agreement": "The slab's 4 methods with dispersion agree on the sign, and span 0.47 eV, or 24% of r²SCAN+rVV10's value. RPBE, without dispersion, has the same sign as r²SCAN+rVV10.", "zero_point_term_to_add_eV": {"r²SCAN+rVV10": -0.05}}, {"quantity": "reverse barrier", "definition": "The energy of the saddle less that of the path's end.", "eV": {"r²SCAN+rVV10": 2.22, "CCSD(T) on a cluster": 2.58, "HSE06-D3(BJ)": 2.27, "rev-vdW-DF2": 2.19, "RPBE": 2.33, "ωB97M-V": 2.57, "r²SCAN+rVV10 on a finer k-mesh": 2.22, "r²SCAN+rVV10 in VASP": 2.22}, "agreement": "The slab's 4 methods with dispersion span 0.38 eV, or 17% of r²SCAN+rVV10's value.", "zero_point_term_to_add_eV": {"r²SCAN+rVV10": 0.0}}, {"quantity": "largest rise", "definition": "Each method's own largest rise from one state to a later one, between the reactants and the products, among the states that it calculated. In r²SCAN+rVV10 it's from the path's start to the saddle.", "eV": {"r²SCAN+rVV10": 2.12, "CCSD(T) on a cluster": 2.57, "HSE06-D3(BJ)": 2.17, "rev-vdW-DF2": 2.04, "RPBE": 2.3, "ωB97M-V": 2.6, "r²SCAN+rVV10 on a finer k-mesh": 2.12, "r²SCAN+rVV10 in VASP": 2.13}, "agreement": "The slab's 4 methods with dispersion span 0.56 eV, or 26% of r²SCAN+rVV10's value.", "zero_point_term_to_add_eV": {"r²SCAN+rVV10": -0.1}}, {"quantity": "adsorption energy", "definition": "The energy of the path's start less that of the reactants apart. It's negative where the gas binds, before it reacts. Only places near the reacting sites were searched.", "eV": {"r²SCAN+rVV10": -0.2, "CCSD(T) on a cluster": -0.28, "HSE06-D3(BJ)": -0.31, "rev-vdW-DF2": -0.21, "RPBE": 0.21, "ωB97M-V": -0.29, "r²SCAN+rVV10 on a finer k-mesh": -0.2, "r²SCAN+rVV10 in VASP": -0.21}, "agreement": "The slab's 4 methods with dispersion agree on the sign, and span 0.11 eV, or 55% of r²SCAN+rVV10's value. RPBE, without dispersion, has the opposite sign to r²SCAN+rVV10.", "zero_point_term_to_add_eV": {"r²SCAN+rVV10": 0.05}}, {"quantity": "reaction energy", "definition": "The energy of the products apart less that of the reactants apart. It's negative where the step releases energy. The surface after was relaxed from this path's end, and may not be in its lowest form.", "eV": {"r²SCAN+rVV10": -0.27, "CCSD(T) on a cluster": -0.24, "HSE06-D3(BJ)": -0.35, "rev-vdW-DF2": -0.31, "RPBE": -0.05, "ωB97M-V": -0.21, "r²SCAN+rVV10 on a finer k-mesh": -0.27, "r²SCAN+rVV10 in VASP": -0.27}, "agreement": "The slab's 4 methods with dispersion agree on the sign, and span 0.14 eV, or 52% of r²SCAN+rVV10's value. RPBE, without dispersion, has the same sign as r²SCAN+rVV10.", "zero_point_term_to_add_eV": {"r²SCAN+rVV10": -0.1}}, {"quantity": "reaction energy before anything leaves", "definition": "The energy of the path's end less that of the reactants apart.", "eV": {"r²SCAN+rVV10": -0.3, "CCSD(T) on a cluster": -0.28, "HSE06-D3(BJ)": -0.41, "rev-vdW-DF2": -0.35, "RPBE": -0.03, "ωB97M-V": -0.25, "r²SCAN+rVV10 on a finer k-mesh": -0.3, "r²SCAN+rVV10 in VASP": -0.3}, "agreement": "The slab's 4 methods with dispersion agree on the sign, and span 0.16 eV, or 53% of r²SCAN+rVV10's value.", "zero_point_term_to_add_eV": {"r²SCAN+rVV10": -0.05}}, {"quantity": "desorption energy of what leaves", "definition": "The energy of the products apart less that of the path's end. It includes the surface's relaxation afterwards, and no barrier to it was searched for.", "eV": {"r²SCAN+rVV10": 0.03, "CCSD(T) on a cluster": 0.04, "HSE06-D3(BJ)": 0.06, "rev-vdW-DF2": 0.04, "RPBE": -0.02, "ωB97M-V": 0.05, "r²SCAN+rVV10 on a finer k-mesh": 0.03, "r²SCAN+rVV10 in VASP": 0.03}, "agreement": "The slab's 4 methods with dispersion agree on the sign, and span 0.03 eV.", "zero_point_term_to_add_eV": {"r²SCAN+rVV10": -0.05}}], "rate_constants": {"about": "log₁₀ of rates in s⁻¹ over one saddle at one site, by harmonic transition-state theory. Each takes its method's energies, and r²SCAN+rVV10's quantum vibrations of the atoms that the zero-point terms cover, with those under 50 cm⁻¹ raised to that. The spread is that of the methods with dispersion. It isn't the whole error, since tunnelling, other paths, anharmonic motion and the other atoms' entropy are left out. None is given where a barrier is too low for the theory, or from a molecule that the method binds by under 3kT. They haven't been checked against measurements, and aren't rates of growth or etching.", "tables": [{"of": "From the gas over the saddle. It's for a free site and an ideal gas at 1 Torr, and holds while adsorbed molecules mostly desorb again. None is given where they would mostly fill the site.", "rates": [{"celsius": 400, "log10_per_second": {"r²SCAN+rVV10": -11.5, "CCSD(T) on a cluster": -14.3, "HSE06-D3(BJ)": -11.0, "rev-vdW-DF2": -10.9, "RPBE": -14.3, "ωB97M-V": -14.4}, "spread_in_decades": 3.5}, {"celsius": 600, "log10_per_second": {"r²SCAN+rVV10": -8.1, "CCSD(T) on a cluster": -10.3, "HSE06-D3(BJ)": -7.7, "rev-vdW-DF2": -7.6, "RPBE": -10.3, "ωB97M-V": -10.4}, "spread_in_decades": 2.8}, {"celsius": 800, "log10_per_second": {"r²SCAN+rVV10": -5.9, "CCSD(T) on a cluster": -7.7, "HSE06-D3(BJ)": -5.6, "rev-vdW-DF2": -5.6, "RPBE": -7.7, "ωB97M-V": -7.8}, "spread_in_decades": 2.2}, {"celsius": 1000, "log10_per_second": {"r²SCAN+rVV10": -4.4, "CCSD(T) on a cluster": -5.9, "HSE06-D3(BJ)": -4.2, "rev-vdW-DF2": -4.1, "RPBE": -5.9, "ωB97M-V": -6.0}, "spread_in_decades": 1.9}]}, {"of": "From the path's start over the saddle. The molecule can desorb instead, so this doesn't rank gases by how readily they react.", "rates": [{"celsius": 400, "log10_per_second": {"r²SCAN+rVV10": null, "CCSD(T) on a cluster": -6.6, "HSE06-D3(BJ)": -3.6, "rev-vdW-DF2": null, "RPBE": null, "ωB97M-V": -6.8}}, {"celsius": 600, "log10_per_second": {"r²SCAN+rVV10": null, "CCSD(T) on a cluster": -2.3, "HSE06-D3(BJ)": 0.0, "rev-vdW-DF2": null, "RPBE": null, "ωB97M-V": -2.5}}]}]}, "states": {"about": "All of these are r²SCAN+rVV10's, unless a key names another method. An atom's number is its place in the cell, and a bonded neighbour is any atom within about 1.3 times the sum of the covalent radii, which at a saddle can be a mere contact. Energies count from the surface before the step, with any arriving gas far away. An imaginary wavenumber is from DFT's curvature along a direction that the optimiser's model gave, so its size is a lower limit. Stiff vibrations are the harmonic ones above 1300 cm⁻¹, of the atoms around the reacting bonds alone. Bader's charges are left out where their basins were doubtful, and on a slab with covalent bonds between like atoms, where their signs can mislead. Löwdin's are on another scale, and are too positive by the electrons that their orbitals miss, as their mean shows. A slab's gap and edges are those of the whole thin slab at its k-points, surface states and underside included, so they aren't the material's own. Those points omit Γ, so they can overstate even the slab's gap, and serve only to compare states. Where a molecule has no bound empty level, its LUMO is a state of its box. The dipole is the whole cell's, and is positive where its positive end is on top.", "in_order": [{"state": "the surface before the step", "is": "a minimum", "lengths_Å": {"Si11–H159": 1.49}, "stiff_vibrations_per_cm": [2154, 2161], "bonded_neighbours_Å": {"Si11": "H159 1.49, Si23 2.36, Si27 2.36, Si12 2.41", "H159": "Si11 1.49"}, "loewdin_charges_e": {"Si11": 0.15, "H159": -0.04, "mean of all atoms": 0.04}, "gap_eV": {"r²SCAN+rVV10": 1.98, "HSE06-D3(BJ)": 2.43}, "band_edges_from_the_vacuum_eV": {"r²SCAN+rVV10": {"highest_filled": -5.37, "lowest_empty": -3.4}, "HSE06-D3(BJ)": {"highest_filled": -5.62, "lowest_empty": -3.19}}, "dipole_e_Å": 0.21}, {"state": "the arriving gas", "is": "a molecule of PH₃", "lengths_Å": {"P161–H162": 1.42}, "stiff_vibrations_per_cm": [2395, 2403, 2405], "bonded_neighbours_Å": {"P161": "H162 1.42, H163 1.42, H164 1.42", "H162": "P161 1.42"}, "loewdin_charges_e": {"P161": 0.06, "H162": 0.04, "mean of all atoms": 0.05}, "homo_lumo_gap_eV": {"r²SCAN+rVV10": 6.77, "HSE06-D3(BJ)": 6.92}}, {"state": "the path's start", "is": "a minimum", "energy_eV": -0.2, "lengths_Å": {"P161–Si11": 3.83, "H162–H159": 2.55, "P161–H162": 1.42, "Si11–H159": 1.49}, "stiff_vibrations_per_cm": [2155, 2169, 2386, 2398, 2408], "bonded_neighbours_Å": {"Si11": "H159 1.49, Si27 2.36, Si23 2.36, Si12 2.40", "H159": "Si11 1.49", "P161": "H162 1.42, H164 1.42, H163 1.42", "H162": "P161 1.42"}, "loewdin_charges_e": {"Si11": 0.15, "H159": -0.06, "P161": 0.06, "H162": 0.04, "mean of all atoms": 0.04}, "gap_eV": {"r²SCAN+rVV10": 1.97, "HSE06-D3(BJ)": 2.43}, "dipole_e_Å": 0.3}, {"state": "the saddle", "is": "a saddle", "energy_eV": 1.92, "lengths_Å": {"P161–Si11": 2.37, "H162–H159": 1.24, "P161–H162": 1.55, "Si11–H159": 1.78}, "angles_deg": {"H162–P161–Si11": 78, "H159–Si11–P161": 61, "P161–H162–H159": 102, "Si11–H159–H162": 114}, "imaginary_wavenumber_per_cm": 1390, "stiff_vibrations_per_cm": [1807, 2132, 2150, 2433], "bonded_neighbours_Å": {"Si11": "H159 1.78, Si27 2.36, Si23 2.40, Si12 2.43, P161 2.37", "H159": "Si11 1.78", "P161": "H163 1.41, H164 1.46, H162 1.55, Si11 2.37", "H162": "P161 1.55"}, "loewdin_charges_e": {"Si11": 0.17, "H159": -0.12, "P161": 0.19, "H162": 0.1, "mean of all atoms": 0.04}, "gap_eV": {"r²SCAN+rVV10": 1.92, "HSE06-D3(BJ)": 2.37}, "dipole_e_Å": 0.4}, {"state": "the path's end", "is": "a minimum", "energy_eV": -0.3, "lengths_Å": {"P161–Si11": 2.27, "H162–H159": 0.74, "P161–H162": 3.16, "Si11–H159": 4.66}, "stiff_vibrations_per_cm": [2158, 2361, 2373, 4398], "bonded_neighbours_Å": {"Si11": "P161 2.27, Si23 2.36, Si27 2.36, Si12 2.41", "H159": "H162 0.74", "P161": "H163 1.42, H164 1.42, Si11 2.27", "H162": "H159 0.74"}, "loewdin_charges_e": {"Si11": 0.14, "H159": 0.03, "P161": -0.01, "H162": 0.03, "mean of all atoms": 0.04}, "gap_eV": {"r²SCAN+rVV10": 1.97, "HSE06-D3(BJ)": 2.43}, "dipole_e_Å": 0.16}, {"state": "the surface after the step", "is": "a minimum", "lengths_Å": {"P161–Si11": 2.27}, "stiff_vibrations_per_cm": [2153, 2359, 2373], "bonded_neighbours_Å": {"Si11": "P161 2.27, Si27 2.36, Si23 2.36, Si12 2.41", "P161": "H163 1.42, H164 1.42, Si11 2.27"}, "loewdin_charges_e": {"Si11": 0.14, "P161": -0.01, "mean of all atoms": 0.04}, "gap_eV": {"r²SCAN+rVV10": 1.97, "HSE06-D3(BJ)": 2.43}, "band_edges_from_the_vacuum_eV": {"r²SCAN+rVV10": {"highest_filled": -5.4, "lowest_empty": -3.43}, "HSE06-D3(BJ)": {"highest_filled": -5.65, "lowest_empty": -3.23}}, "dipole_e_Å": 0.17}, {"state": "the leaving gas", "is": "a molecule of H₂", "lengths_Å": {"H162–H159": 0.74}, "stiff_vibrations_per_cm": [4431], "bonded_neighbours_Å": {"H159": "H162 0.74", "H162": "H159 0.74"}, "loewdin_charges_e": {"H159": 0.04, "H162": 0.04, "mean of all atoms": 0.04}, "homo_lumo_gap_eV": {"r²SCAN+rVV10": 10.91, "HSE06-D3(BJ)": 11.48}}]}, "structures": {"about": "Positions in Å of the reacting groups and the atoms that hold them, with the vacuum along +z. The slab is periodic in its plane, so two bonded atoms may be printed a cell apart. The minima and saddles are r²SCAN+rVV10's.", "the path's start": "Si11 8.44 7.70 14.99; Si12 10.84 7.69 14.97; Si23 7.80 5.77 13.80; Si27 7.80 9.61 13.77; H159 7.96 7.74 16.40; P161 5.78 6.08 17.23; H162 5.81 7.40 17.74; H163 6.84 5.64 18.07; H164 4.76 5.67 18.13", "the saddle": "Si11 8.40 7.75 15.05; Si12 10.82 7.65 14.98; Si23 7.82 5.81 13.77; Si27 7.77 9.63 13.76; H159 8.59 8.78 16.49; P161 6.89 7.50 16.86; H162 7.59 8.83 17.22; H163 7.82 6.82 17.66; H164 5.78 6.62 17.20", "the path's end": "Si11 8.39 7.68 14.99; Si12 10.80 7.69 14.99; Si23 7.80 5.76 13.76; Si27 7.80 9.61 13.76; H159 10.50 9.96 18.47; P161 7.58 7.82 17.11; H162 9.82 9.68 18.35; H163 7.80 6.44 17.41; H164 6.23 7.59 16.71"}, "run_times": ["relaxations with the learned potential PET-MAD and D3(BJ) (160 atoms): 26 s on 8 vCPUs (AMD EPYC).", "search for the step's paths with the learned potential PET-MAD and D3(BJ) (164 atoms): 2,964 s on 16 vCPUs (AMD EPYC).", "r²SCAN+rVV10 relaxation in our DFT code, with the learned potential PET-MAD choosing the steps, 5 runs (160 to 164 atoms): 46 to 223 s each on 16 vCPUs (AMD EPYC, Intel Xeon).", "r²SCAN+rVV10 single point in our DFT code, with a search for lower electronic states, 8 runs (160 to 164 atoms): 113 to 168 s each on 16 vCPUs (AMD EPYC).", "r²SCAN+rVV10 relaxation of a molecule in our DFT code, with the learned potential PET-MAD choosing the steps, 3 runs (2 to 4 atoms): 12 to 22 s each on 8 vCPUs (AMD EPYC).", "r²SCAN+rVV10 single point of a molecule in our DFT code, with a search for lower electronic states, 4 runs (2 to 4 atoms): 15 to 28 s each on 8 vCPUs (AMD EPYC).", "r²SCAN+rVV10 search for saddles and their ends in our DFT code, with the learned potential PET-MAD choosing the steps (164 atoms): 1,601 s on 16 vCPUs (AMD EPYC).", "rev-vdW-DF2 single point of a molecule in our DFT code, with a search for lower electronic states, 2 runs (2 to 4 atoms): 9 to 11 s each on 8 vCPUs (AMD EPYC).", "RPBE single point of a molecule in our DFT code, with a search for lower electronic states, 2 runs (2 to 4 atoms): 6 to 9 s each on 8 vCPUs (AMD EPYC).", "HSE06-D3(BJ) single point of a molecule in our DFT code, with a search for lower electronic states, 2 runs (2 to 4 atoms): 10 to 15 s each on 8 vCPUs (AMD EPYC).", "ωB97M-V single point of a molecule in our DFT code, with a search for lower electronic states, 2 runs (2 to 4 atoms): 29 to 49 s each on 8 vCPUs (AMD EPYC).", "rev-vdW-DF2 single point in our DFT code, with a search for lower electronic states (160 atoms): 60 s on 16 vCPUs (AMD EPYC).", "RPBE single point in our DFT code, with a search for lower electronic states (160 atoms): 47 s on 16 vCPUs (AMD EPYC).", "HSE06-D3(BJ) single point in our DFT code, with a search for lower electronic states (160 atoms): 34 s on one H200.", "ωB97M-V single point in our DFT code, with a search for lower electronic states (160 atoms): 67 s on one H200.", "r²SCAN+rVV10 single point in our DFT code, with a search for lower electronic states (160 atoms): 325 s on 32 vCPUs (AMD EPYC).", "rev-vdW-DF2 single points on 4 structures in our DFT code, with a search for lower electronic states (164 atoms): 483 s on 16 vCPUs (AMD EPYC).", "RPBE single points on 4 structures in our DFT code, with a search for lower electronic states (164 atoms): 289 s on 16 vCPUs (AMD EPYC).", "HSE06-D3(BJ) single points on 4 structures in our DFT code, with a search for lower electronic states (164 atoms): 81 s on one H200.", "ωB97M-V single points on 4 structures in our DFT code, with a search for lower electronic states (164 atoms): 282 s on one H200.", "r²SCAN+rVV10 single points on 4 structures in our DFT code, with a search for lower electronic states (164 atoms): 1,441 s on 32 vCPUs (AMD EPYC).", "r²SCAN+rVV10 force constants by finite differences in our DFT code, 5 runs (160 to 164 atoms): 451 to 1,061 s each on 16 vCPUs (AMD EPYC).", "r²SCAN+rVV10 force constants by finite differences in our DFT code, 2 runs (2 to 4 atoms): 24 to 36 s each on 8 vCPUs (AMD EPYC).", "single points of a molecule or a capped cluster in HSE06-D3(BJ), ωB97M-V, r²SCAN+rVV10, in a triple-zeta basis, in our DFT code, 7 runs (2 to 18 atoms): 3 to 14 s each on 8 vCPUs (AMD EPYC, Intel Xeon).", "CCSD(T) of a molecule or a capped cluster in a triple-zeta basis, with MP2 in a quadruple-zeta one, in our DFT code, 7 runs (2 to 18 atoms): 3 to 148 s each on 8 vCPUs (AMD EPYC, Intel Xeon)."]}